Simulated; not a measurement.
{"fragment": "O", "formula": "O", "covered_by": "(EtCp)*, 3 in the cell, or 1.9 a nm²", "abbreviations": {"EtCp": "ethylcyclopentadienyl, C7H9"}, "face": "Rh(111)", "about": "Part of a network of reactions for the thermal atomic layer deposition of Rh on itself. The slab was cut from the crystal at rev-vdW-DF2's lattice (a = 3.811 Å), and is 6.6 Å thick, with its lowest 50% of atoms held. In rev-vdW-DF2's tests of this slab with Cl, CO and an adatom, a finer k-mesh than the energies' moved an energy of adsorption by up to 0.01 eV (0.6%), a wider cell (where the site was the same) by 0.04 eV (2.1%), and more held layers by 0.06 eV (3.0%), where the percentages are of those energies' mean size. The clean slab has no moment in rev-vdW-DF2, but r²SCAN+rVV10 has a magnetic state that is 3 meV an atom lower, which isn't used.", "method": "Plane-wave PAW DFT in our DFT code. rev-vdW-DF2 made the structures and vibrations, from starts that learned potentials proposed, and r²SCAN+rVV10, optB88-vdW and RPBE are single points on those structures. optB88-vdW is close kin to rev-vdW-DF2, so their agreement shows little. RPBE has no dispersion, so it binds large fragments too weakly, to the slab and to each other. A star marks what is adsorbed. Energies are electronic, with no zero-point energy unless they say so. PET-MAD ran with D3 dispersion. The slab is Rh100, with its lowest 50 atoms held, in a cell of 1.57 nm² by 25 Å, with a dipole correction. Its k-mesh is 2×2 shifted for structures and 3×3 for energies, which are extrapolated from a Gaussian smearing of 0.2 eV. Each energy had a search for lower electronic states. rev-vdW-DF2's also tested for a magnet, and the other methods have spin only where it found one. In a bond or a structure the slab's atoms are marked (s) and the layer's (l), and z is from the slab's highest atom under the layer alone. Atoms count as bonded within 1.22 times the sum of their covalent radii plus 0.1 Å, and hollows of different stacking aren't told apart. Wavenumbers are with the slab held still, so by the reduced mass the stretch of a bond to one of its atoms is too low, by up to about half where that atom is much the lighter. The layer is held still too, so the stretch of a heavy atom's bond to one of its light atoms can be several times too low. The layer's copies are spectators, and whatever the equation names is added to them. Every structure has that same count, which stay whole on the slab but are arranged anew, and its energy is taken against the layer alone, as its own search arranged it, which needn't be the lowest way. What is added can squeeze the spectators into the rest of a small cell, which can cost more than on a wide face at this coverage. Only a metal atom that is added, bare or in a complex, may bond to spectators, and not if one of its ligands is their like. Any other bond to one counts as another species, and so as another step. Whether such a layer would form, or last at a process's temperature, isn't tested here.", "the_layer_alone_in_rev-vdW-DF2": {"copies_by_their_bonds": {"C to 1 Rh (×5)": 3}}, "known_errors": ["Against 9 binding energies of H, O and small molecules on Ru, Rh and Ir, derived from measurements, the mean absolute error was 0.33 eV (29% of the mean size) in rev-vdW-DF2, 0.49 (43%) in r²SCAN+rVV10, 0.33 (29%) in optB88-vdW and 0.29 (25%) in RPBE. In rev-vdW-DF2, all of them were too strong. RPBE's error is mostly that of NH₃ and two alkanes, which it binds too weakly or not at all. In rev-vdW-DF2, 7 differences between them of over 0.2 eV (0.61 on average) were 25% off, and 100% had the right sign. So rev-vdW-DF2 missed our pass mark (0.2 eV and 25%, with differences under 50% off and 85% right in sign). Trends between faces are barely tested. No measured case had a halogen, a precursor or a large ligand, or was on Mo or a compound.", "That check is of clean faces. Among spectators only two values were checked, water's binding among O on Ru and CO's barrier to burning among O on Rh (with 0.44 of a layer, against the measured 0.5), and the mean absolute error was 0.18 eV (20% of the mean size) in rev-vdW-DF2, 0.33 (37%) in r²SCAN+rVV10, 0.18 (21%) in optB88-vdW and 0.27 (30%) in RPBE. These are too few for a pass.", "A lower arrangement may exist. A fragment that is no step's reactant has seldom had such a start.", "Of 161 random states and tops on covered faces, a search twice as long from another seed found one lower by over 0.1 eV for 29 (18%), by 1.12 eV at most, and only a higher one for 25. It found one for 1 of the 2 that had none.", "In 14 random cases with no spin in the narrower cells, VASP's r²SCAN+rVV10 gave the saddles' heights over their two ends within 0.008 eV of this program's on average (1.0% of their mean size), and 0.04 eV at worst."], "search": "The learned potential PET-MAD relaxed 73 starts, and then 32 changes to the lowest. Some were set aside, as a spectator broke up (13 starts). Another learned potential relaxed the lowest again. DFT relaxed 4 of the proposed structures.", "reaction": "H2O(g) → O* + H2(g)", "its_energy_eV": {"covered": {"rev-vdW-DF2": 0.26, "r²SCAN+rVV10": 0.26, "optB88-vdW": 0.2, "RPBE": 0.48, "range": "0.28 eV, 93% of their mean size (0.06 eV without RPBE)", "signs": "agree"}, "clean": {"rev-vdW-DF2": 0.21, "r²SCAN+rVV10": 0.17, "optB88-vdW": 0.16, "RPBE": 0.61}}, "rise_from_the_clean_face_eV": {"rev-vdW-DF2": 0.05, "r²SCAN+rVV10": 0.09, "optB88-vdW": 0.04, "RPBE": -0.13, "range": "0.22 eV, of values near zero (0.05 eV without RPBE)", "signs": "differ, but only by RPBE's"}, "in_rev-vdW-DF2": {"bonded": "O to 3 Rh", "bonded_on_the_clean_face": "O to 3 Rh", "bonds_to_the_slab_Å": {"O1–Rh(s)": [2.0, 2.0, 2.04]}, "bader_charge_e": -0.79, "work_function_eV": {"the_layer_alone": 3.77, "with_it": 3.85}, "wavenumbers_cm-1": "319 347 481", "to_the_nearest_spectators_Å": ["O1–H(l) 2.40", "O1–H(l) 3.36", "O1–H(l) 3.96"], "structure_Å": "O1 0.00 0.00 1.10; Rh(s) -0.02 -1.57 -0.20; Rh(s) -1.35 0.76 -0.16; Rh(s) 1.36 0.75 -0.17; H(l) -0.14 -1.93 2.51; H(l) 0.58 2.35 3.44; H(l) -3.21 2.02 2.25"}, "notes": ["Some of the clean face's values are from a cell of another width."], "run_times": ["a search for a fragment's layers with the learned potential PET-MAD (196 atoms): 5,414 s on 16 vCPUs (AMD EPYC).", "anneals by molecular dynamics, and relaxations with a learned potential, and not DFT (148 atoms): 151 s on one shared H100.", "relaxations with a learned potential, and not DFT, 2 runs (148 to 149 atoms): 2 s each on one shared H100.", "rev-vdW-DF2 relaxation of a slab in our DFT code, 9 runs (148 to 149 atoms): 201 to 813 s each on 16 vCPUs (AMD EPYC, Intel Xeon).", "rev-vdW-DF2 single point on a slab in our DFT code, with a search for lower electronic states, 4 runs (148 to 149 atoms): 108 to 1,848 s each on 16 vCPUs (AMD EPYC, Intel Xeon).", "a search for a fragment's poses with the learned potential PET-MAD (101 atoms): 51 s on 16 vCPUs (AMD EPYC).", "a search for a fragment's poses among spectators with the learned potential PET-MAD (149 atoms): 291 s on 16 vCPUs (AMD EPYC).", "r²SCAN+rVV10 single point on a slab in our DFT code, with a search for lower electronic states, 2 runs (148 to 149 atoms): 463 to 562 s each on 16 vCPUs (AMD EPYC).", "optB88-vdW single point on a slab in our DFT code, with a search for lower electronic states, 2 runs (148 to 149 atoms): 141 to 185 s each on 16 vCPUs (AMD EPYC).", "RPBE single point on a slab in our DFT code, with a search for lower electronic states, 2 runs (148 to 149 atoms): 149 to 266 s each on 16 vCPUs (AMD EPYC, Intel Xeon).", "rev-vdW-DF2 force constants of an adsorbate by finite differences in our DFT code (149 atoms): 298 s on 16 vCPUs (AMD EPYC)."]}